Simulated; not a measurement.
{"formula": "ScNbNi14", "space_group": "P4/mmm", "property": "relaxed structure and formation energy", "method": {"name": "r²SCAN", "program": "dft", "known_error": "On magnetic metals in our tests, it missed measured formation enthalpies by 0.08 eV per atom and volumes by 2% on average. Its competing phases and elements may have used any of our builds. Put on one zero, their energies agreed within 0.13 meV per atom in nine of ten, but about one magnetic run in fifty ended in another state."}, "notes": ["A learned potential took the relaxation's first steps, and DFT finished it. No distortion of lower symmetry was looked for, except any that an order of spins or orbitals brings, so the crystal may be unstable against one.", "The hull is built from a list of measured and predicted phases of these elements, in the same method. Most of those were relaxed by a learned potential and then loosely by DFT, which in a few left the potential's cell as it was.", "In our tests the cohesive energies of 22 transition metals missed by 0.4 eV per atom on average, and a compound carries its elements' errors in proportion.", "The states at the Fermi level are averaged over about 0.1 eV.", "A label such as Ni1 counts that element's sites, in the structure's order.", "Our list of phases has no other structure of this formula, so none was compared.", "r²SCAN can give a metal moments that are too large, or that the real one lacks, and can choose the wrong order."], "structure": {"cell": {"a": 5.059, "c": 7.114}, "sites": [["Sc", "1a", 0, 0, 0], ["Nb", "1c", 0.5, 0.5, 0], ["Ni", "1b", 0, 0, 0.5], ["Ni", "1d", 0.5, 0.5, 0.5], ["Ni", "2e", 0, 0.5, 0.5], ["Ni", "2f", 0, 0.5, 0], ["Ni", "8r", 0.2522, 0.2522, 0.2633]], "relaxed_in": "r²SCAN", "before_relaxation": {"source": "a calculated one from the Alexandria database", "space_group": "P4/mmm", "cell": {"a": 5.118, "c": 7.181}, "sites": [["Sc", "1a", 0, 0, 0], ["Nb", "1c", 0.5, 0.5, 0], ["Ni", "1b", 0, 0, 0.5], ["Ni", "1d", 0.5, 0.5, 0.5], ["Ni", "2e", 0, 0.5, 0.5], ["Ni", "2f", 0, 0.5, 0], ["Ni", "8r", 0.2522, 0.2522, 0.2622]]}}, "values": {"formation_energy_eV_per_atom": -0.126, "energy_above_hull_meV_per_atom": 47, "cohesive_energy_eV_per_atom": 4.85, "band_gap_eV": 0.0, "states_at_fermi_level_per_eV_per_atom": 1.05, "unenhanced_sommerfeld_coefficient_mJ_per_K2_per_mol_of_atoms": 2.49, "density_g_per_cm3": 8.75, "volume_Å3_per_atom": 11.38, "magnetic_order": "ferromagnetic", "kind_of_order_is_decided_in_this_method": true, "net_moment_μB_per_formula_unit": 6.32, "dimensions_of_bonding": 3, "is_polar": false, "nearest_neighbours_Å": {"Ni–Ni": 2.45, "Nb–Ni": 2.53, "Sc–Ni": 2.53}, "neighbours": {"Sc": "12 Ni (4 at 2.53 and 8 at 2.60 Å) [cuboctahedron]", "Nb": "12 Ni (4 at 2.53 and 8 at 2.58 Å) [cuboctahedron]", "Ni1, Ni2 and Ni3": "12 Ni at 2.45 to 2.53 Å [cuboctahedron]", "Ni4": "2 Sc at 2.53 Å, 2 Nb at 2.53 Å and 8 Ni at 2.59 Å [cuboctahedron]", "Ni5": "10 Ni at 2.45 to 2.59 Å, 1 Nb at 2.58 Å and 1 Sc at 2.60 Å [cuboctahedron]"}, "shortest_distances_of_other_pairs_Å": {"Sc–Nb": 3.58}, "lowest_mixture_of_other_formulas": [{"formula": "Ni", "share_of_atoms": 0.438}, {"formula": "ScNi4", "space_group": "C2/m", "share_of_atoms": 0.312, "formation_energy_eV_per_atom": -0.329, "structure_is_by_analogy": true}, {"formula": "NbNi3", "space_group": "Pmmn", "share_of_atoms": 0.25, "formation_energy_eV_per_atom": -0.281, "structure_is_from": "the Materials Project"}], "energy_above_that_mixture_meV_per_atom": 47}, "notes_on_the_results": {"notes": ["The formation energy is relative to hcp Sc (ferromagnetic in r²SCAN, unlike the real metal; the moments lower that metal by about 40 meV per Sc atom), bcc Nb and ferromagnetic fcc Ni."]}, "run_times": {"relaxation_and_ground_state": ["The learned potential PET-OMat, first guess at the structure, which DFT may not use (16 atoms): 9 s on 4 vCPUs (Intel Xeon).", "r²SCAN single point, 11 runs (16 atoms): from 21 s (245 k-points, light settings) to 54 s (245 k-points, spin-polarised, light settings) on 4 vCPUs (Intel Xeon), summing to 8.2 min.", "r²SCAN single point, 6 runs: from 12 s (16 atoms, 245 k-points, spin-polarised, light settings) to 3.8 min (32 atoms, 588 k-points, spin-polarised) on 16 vCPUs (Intel Xeon), summing to 6.8 min.", "r²SCAN relaxation, 2 runs (16 atoms, 216 k-points, 5 steps): 15 s and 24 s (spin-polarised) on 16 vCPUs (Intel Xeon).", "r²SCAN single point with band energies (16 atoms, 1,176 k-points, bands at 138 k-points, spin-polarised): 2.0 min on 16 vCPUs (Intel Xeon).", "Together these used 3.1 vCPU-hours."]}}